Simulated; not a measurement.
{"formula": "Ca2Pt4AgSn3", "space_group": "P-4m2", "property": "orbital make-up of the electronic states", "method": {"name": "r²SCAN, with Löwdin's projections of the states", "program": "our DFT code", "known_error": "In our tests on 61 crystals, our DFT code and VASP agreed within 0.05 eV on a centre and 1 point on a share nine times in ten, but another choice of orbitals often changes a share by 10 to 60% of itself, and typically moves a centre by 0.1 eV, or by 0.3 for an early metal's d and 0.7 for a metal's p."}, "notes": ["Our DFT code projects the states on free atoms' orbitals, made orthogonal by Löwdin's method, and our own script averages over energy, so counts and shares are approximate.", "A shell's centre is the mean energy of the middle 80% of its filled states, over all its element's atoms, and its marks are the means around their 10% and 90% points. Its count includes its share of the bonds, so a formally empty shell has one too.", "Energies are from the Fermi level, and states are counted down to −12 eV, or −17 for Sn 5s and Sn 5p. A shell may have gaps between its marks, so its centre is a mean and needn't be a level. Weight in a distant band can pull a mark far out, and the centre too.", "Densities of states are of both spins, and are converged to about 5%, except beside narrow peaks and in dips. Those at the Fermi level are averaged over about 0.1 eV, so beside a steep edge they take in its tail.", "The rest of the states lies in shells that aren't named, such as most elements' outer s, or in no orbital, as between the atoms. Most metals' empty p shells aren't projected on, so their neighbours' counts and shares take in part of that weight.", "The empty d shell of Ca is projected on for the shares, and not for the counts.", "The d shell of Ca is wide enough to take in part of the neighbours' states, so its weight at the Fermi level can be too high.", "These states are calculated without spin–orbit coupling, which would split Pt 5d and Sn 5p."], "structure": {"cell": {"a": 4.287, "c": 11.703}, "sites": [["Ca", "2g", 0, 0.5, 0.2615], ["Pt", "1a", 0, 0, 0], ["Pt", "1b", 0.5, 0.5, 0], ["Pt", "2g", 0, 0.5, 0.6462], ["Ag", "1c", 0.5, 0.5, 0.5], ["Sn", "1d", 0, 0, 0.5], ["Sn", "2g", 0, 0.5, 0.8663]], "relaxed_in": "r²SCAN", "starting_structure": "a calculated one from the Alexandria database"}, "values": {"filled_shells": {"Pt 5d": {"electrons_per_atom": 9.2, "centre_eV": -3.43, "lower_mark_eV": -5.2, "upper_mark_eV": -2.0}, "Ag 4d": {"electrons_per_atom": 9.8, "centre_eV": -4.93, "lower_mark_eV": -5.7, "upper_mark_eV": -2.7}, "Sn 5s": {"electrons_per_atom": 1.5, "centre_eV": -8.01, "lower_mark_eV": -9.7, "upper_mark_eV": -2.1}, "Sn 5p": {"electrons_per_atom": 3.0, "centre_eV": -3.6, "lower_mark_eV": -5.9, "upper_mark_eV": -0.6}}, "states_at_the_fermi_level_per_eV_per_atom": 0.52, "mean_states_per_eV_per_atom_in_ranges_from_the_fermi_level": {"−1.5 to 0 eV": 0.37, "−0.3 to 0 eV": 0.44, "0 to 0.3 eV": 0.5, "0 to 1.5 eV": 0.45}, "shares_at_the_fermi_level_percent": {"Pt 5d": 35, "Sn 5p": 33, "Ca 3d": 12, "Sn 5s": 3, "Ag 4d": 1, "the rest": 16}, "states_at_the_fermi_level_per_eV_per_atom_of_its_element": {"Ca 3d": 0.32, "Pt 5d": 0.45, "Ag 4d": 0.067, "Sn 5s": 0.054, "Sn 5p": 0.58}}, "ground_state": {"method": "r²SCAN", "program": "our DFT code", "energy_above_hull_meV_per_atom": 78, "magnetic_order": "none"}, "notes_on_the_results": {"notes": ["Within 1.5 eV of the Fermi level the density of states, per eV and atom and averaged over about 0.1 eV, is highest (0.52) at the Fermi level. Within 1.5 eV of the Fermi level it is lowest (0.29) at −1.45 eV."]}, "run_times": {"this_property": ["Our DFT code, r²SCAN single point with density of states, 2 runs (10 atoms, 192 k-points, 1,350-point k-mesh for the density of states): 21 to 68 s each on 16 vCPUs.", "Of these, the runs added for the analysis of the shells (methods run: r²SCAN) used 18 vCPU-minutes.", "Of these, the runs added for the analysis of the Fermi level (methods run: r²SCAN) used 5.6 vCPU-minutes.", "A calculation may also rest on runs that weren't added for it."]}}